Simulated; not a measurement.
{"formula": "TmPtAs", "space_group": "P6_3/mmc", "property": "orbital make-up of the electronic states", "method": {"name": "r²SCAN, with Löwdin's projections of the states", "program": "our DFT code", "known_error": "In our tests on 61 crystals, our DFT code and VASP agreed within 0.05 eV on a centre and 1 point on a share nine times in ten, but another choice of orbitals often changes a share by 10 to 60% of itself, and typically moves a centre by 0.1 eV, or by 0.3 for an early metal's d and 0.7 for a metal's p."}, "notes": ["Our DFT code projects the states on free atoms' orbitals, made orthogonal by Löwdin's method, and our own script averages over energy, so counts and shares are approximate.", "A shell's centre is the mean energy of the middle 80% of its filled states, over all its element's atoms, and its marks are the means around their 10% and 90% points. Its count includes its share of the bonds, so a formally empty shell has one too.", "Energies are from the Fermi level, and states are counted down to −12 eV, or −17 for Tm 5d, As 4s and As 4p. A shell may have gaps between its marks, so its centre is a mean and needn't be a level. Weight in a distant band can pull a mark far out, and the centre too.", "Densities of states are of both spins, and are converged to about 5%, except beside narrow peaks and in dips. Those at the Fermi level are averaged over about 0.1 eV, so beside a steep edge they take in its tail.", "The rest of the states lies in shells that aren't named, such as most elements' outer s, or in no orbital, as between the atoms. Most metals' empty p shells aren't projected on, so their neighbours' counts and shares take in part of that weight.", "The d shell of Tm is wide enough to take in part of the neighbours' states, so its weight in the filled states and at the Fermi level can be too high.", "These states are calculated without spin–orbit coupling, which would split Pt 5d.", "The remaining notes are on the crystal's structure and ground state.", "Tm is calculated as trivalent, with its 4f electrons held in the core, so their moment and levels are left out. Its PAW file is pslibrary's, regenerated with an added f projector that was set by agreement with VASP.", "The ground state's values with spin–orbit coupling are our DFT code's without it, plus the changes that VASP finds in r²SCAN, since our DFT code can't add it with our PAW files that hold 4f electrons in the core."], "caution": "The crystal's structure or ground state is in some doubt; see the notes after the results.", "structure": {"cell": {"a": 4.242, "c": 14.961}, "sites": [["Tm", "2a", 0, 0, 0], ["Tm", "2b", 0, 0, 0.25], ["Pt", "4f", "1/3", "2/3", 0.1376], ["As", "4f", "1/3", "2/3", 0.6148]], "relaxed_in": "r²SCAN", "starting_structure": "a calculated one from the Materials Project"}, "values": {"filled_shells": {"Tm 5d": {"electrons_per_atom": 2.1, "centre_eV": -3.38, "lower_mark_eV": null, "upper_mark_eV": -0.7}, "Pt 5d": {"electrons_per_atom": 8.9, "centre_eV": -3.82, "lower_mark_eV": -5.7, "upper_mark_eV": -1.8}, "As 4s": {"electrons_per_atom": 1.5, "centre_eV": -12.09, "lower_mark_eV": -12.8, "upper_mark_eV": -6.8}, "As 4p": {"electrons_per_atom": 3.8, "centre_eV": -4.07, "lower_mark_eV": -6.6, "upper_mark_eV": -1.0}}, "states_at_the_fermi_level_per_eV_per_atom": 0.2, "mean_states_per_eV_per_atom_in_ranges_from_the_fermi_level": {"−1.5 to 0 eV": 0.5, "−0.3 to 0 eV": 0.2, "0 to 0.3 eV": 0.21, "0 to 1.5 eV": 0.29}, "shares_at_the_fermi_level_percent": {"Tm 5d": 48, "As 4p": 17, "Pt 5d": 15, "As 4s": 2, "the rest": 19}, "states_at_the_fermi_level_per_eV_per_atom_of_its_element": {"Tm 5d": 0.29, "Pt 5d": 0.089, "As 4s": 0.01, "As 4p": 0.1}}, "ground_state": {"method": "r²SCAN", "program": "our DFT code", "energy_above_hull_meV_per_atom": 29, "magnetic_order_without_4f_moments": "none"}, "notes_on_the_results": {"notes": ["Part of Tm 5d lies far down, among the s bands, which pull its lower mark down to −9.1 eV, so that isn't given as a value.", "Within 1.5 eV of the Fermi level the density of states, per eV and atom and averaged over about 0.1 eV, is highest (0.81) at −1.20 eV. Within 1.5 eV of the Fermi level it is lowest (0.19) at −0.25 eV.", "The remaining notes are on the crystal's structure and ground state.", "Learned potentials relaxed some other structures of this formula and put them higher, and DFT didn't calculate them, so one may still be lower."]}, "run_times": {"this_property": ["Our DFT code, r²SCAN single point with density of states (12 atoms, 300 k-points, 1,620-point k-mesh for the density of states): 20 s on 16 vCPUs (AMD EPYC)."]}}